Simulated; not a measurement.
{"formula": "Ag6RuF12", "space_group": "R-3", "property": "orbital make-up of the electronic states", "method": {"name": "r²SCAN, with Löwdin's projections of the states", "program": "our DFT code", "known_error": "In our tests on 61 crystals, our DFT code and VASP agreed within 0.05 eV on a centre and 1 point on a share nine times in ten, but another choice of orbitals often changes a share by 10 to 60% of itself, and typically moves a centre by 0.1 eV, or by 0.3 for an early metal's d and 0.7 for a metal's p."}, "notes": ["Our DFT code projects the states on free atoms' orbitals, made orthogonal by Löwdin's method, and our own script averages over energy, so counts and shares are approximate.", "A shell's centre is the mean energy of the middle 80% of its filled states, over all its element's atoms, and its marks are the means around their 10% and 90% points. Its count includes its share of the bonds, so a formally empty shell has one too.", "What a shell has below the lowest energy that is counted, as in the 2s bands of N, O and F, is left out, so its count can be short.", "Energies are from the valence-band top, and states are counted down to −12 eV. A shell may have gaps between its marks, so its centre is a mean and needn't be a level. Weight in a distant band can pull a mark far out, and the centre too.", "The shares of the highest filled and the lowest empty state are means over any states that are degenerate with them. Those within 0.3 eV can differ, since a flatter band nearby can outweigh that state.", "The rest of the states lies in shells that aren't named, such as most elements' outer s, or in no orbital, as between the atoms. Most metals' empty p shells aren't projected on, so their neighbours' counts and shares take in part of that weight.", "The remaining notes are on the crystal's structure and ground state.", "r²SCAN can choose the wrong magnetic order, or give one to a crystal that really has none."], "caution": "The crystal's structure or ground state is in some doubt; see the notes after the results.", "values": {"filled_shells": {"Ag 4d": {"electrons_per_atom": 9.7, "centre_eV": -1.51, "lower_mark_eV": -3.6, "upper_mark_eV": -0.5}, "Ru 4d": {"electrons_per_atom": 5.5, "centre_eV": -4.66, "lower_mark_eV": -7.5, "upper_mark_eV": -0.7}, "F 2p": {"electrons_per_atom": 5.6, "centre_eV": -4.49, "lower_mark_eV": -6.3, "upper_mark_eV": -2.0}}, "shares_within_0.3_eV_of_the_valence_band_top_percent": {"Ag 4d": 62, "F 2p": 27, "Ru 4d": 7, "the rest": 4}, "shares_within_0.3_eV_of_the_conduction_band_bottom_percent": {"Ag 4d": 34, "Ru 4d": 34, "F 2p": 29, "the rest": 3}, "shares_of_the_highest_filled_state_percent": {"Ag 4d": 47, "F 2p": 24, "Ru 4d": 23, "the rest": 5}, "shares_of_the_lowest_empty_state_percent": {"Ag 4d": 62, "F 2p": 28, "Ru 4d": 4, "the rest": 6}}, "structure": {"cell": {"a": 10.084, "c": 9.777}, "sites": [["Ag", "18f", 0.0348, 0.2475, 0.6466], ["Ru", "3a", 0, 0, 0], ["F", "18f", 0.0159, 0.2261, 0.3943], ["F", "18f", 0.0526, 0.1772, 0.8924]], "relaxed_in": "r²SCAN", "starting_structure": "a calculated one from the Alexandria database"}, "ground_state": {"method": "r²SCAN", "program": "our DFT code", "energy_above_hull_meV_per_atom": 12, "magnetic_order": "antiferromagnetic"}, "notes_on_the_results": {"notes": ["The remaining notes are on the crystal's structure and ground state.", "Without a U, the gap in r²SCAN of a compound with moments on an open d shell can be several times too narrow.", "The ground state leaves out spin–orbit coupling, which is strong on Ru, and can change or remove the moments, and with them the order and any gap."]}, "run_times": {"this_property": ["Our DFT code, r²SCAN single point with density of states (38 atoms, 4×4×4 k-mesh, 7×7×7 k-mesh for the density of states, spin-polarised): 2.5 min on 16 vCPUs (AMD EPYC)."]}}